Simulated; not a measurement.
{"material": "amorphous B₀.₆Sm₀.₄O₁.₅ on monolayer WSe₂", "family": "amorphous insulators on monolayer channels", "design": {"channel": "WSe2", "host": "B", "guest": "Sm", "share": 0.4, "nitrogen": 0}, "what": "band alignment of amorphous B₀.₆Sm₀.₄O₁.₅ and monolayer WSe₂, as the mean of 16 stacks", "method": "A stack is periodic, with one perfect trigonal prismatic sheet of 12 formula units between the two faces of a film of the insulator. The film was melted and quenched alone by the learned potential PET-MAD, with every mass set to 25 u, and four hydrogens on each face, which extra anions balance (two H₂O in an oxide). Restraints kept it within 21 Å, the anions apart, and each hydrogen on an anion near its face. That potential, with D3's dispersion, laid the sheet on the film and set the stack's height. Then r²SCAN+rVV10 relaxed its atoms for up to about eight steps at Γ, and r²SCAN at one other k-point lined up the sheet and the film's middle by the potentials at their atoms. The insulator's edges are medians over 6 cells of the glass alone, which PET-MAD quenched and r²SCAN relaxed. They are from PBE0 with 1/ε∞ of exact exchange, in one snapshot of PET-MAD's zero-point and 300 K vibrations. The sheet is cut from the 2H crystal, as r²SCAN+rVV10 relaxes that. Its edges are the free sheet's in HSE06, each moved as spin–orbit coupling moves r²SCAN's. The code is our DFT code, but for the crystal, the spin–orbit shifts and the glass's ε∞, which are VASP's. The optical permittivity is from r²SCAN in VASP.", "check_against_measurements": {"summary": "This method failed its check, against 20 barriers for holes by photoemission on MoS₂ and WS₂ of one or more layers. A change of insulator was 1.31 eV off (root mean square), where 0.5 was allowed and predicting no change gives 1.28. The values were 1.0 eV off, and the worst, one each of TiO₂ and ZnO, 2.5 eV. Three changes of channel on silica were 0.95 eV off, against 0.57. Six conduction edges by internal photoemission were from 0.4 eV too low to 1.4 eV too high. These figures are from before hydrogen was tethered to the anions in the melt. The channel's gap, which the barrier for electrons subtracts, is unchecked, as are the density, the permittivity and the bonds.", "properties": {}}, "known_limit": "Where our DFT code holds a lanthanide's 4f shell in the core, it uses pslibrary's PAW files with an added f projector. That projector was set by agreement with VASP, so a repeat in VASP isn't wholly independent.", "caveats": ["The barriers rest on the dipoles of the film's faces, which the potential and the assumed amount of hydrogen set, and the standard errors leave that out. The potential feels no long-range field, and nothing keeps a film unpolarised. So a stack's barriers are for the film's middle, between faces whose own can differ by 2 eV. An insulator that is grown on a sheet may meet it quite differently, and its screening of the sheet's gap isn't included.", "A stack has a gap if r²SCAN gives it over 0.3 eV at its one k-point. The others are averaged in, and the mean is unsound if they are the majority.", "The learned potential treated Sm as Y. DFT has Sm with its 4f shell in the core, so the edges leave out any 4f levels.", "By our own rule, a cell is partly crystallised if its cations' strongest Bragg peak is over half a perfect crystal's. Glassy ones have 0.15 to 0.4 of it, and some lie between.", "The hybrid's gaps of these glasses can miss those of real films by about 2 eV either way. Silica's is 9.9 eV against a measured 8.9 (Afanas'ev and Stesmans, 2000).", "The quick quench leaves defects in some films, such as molecules of water, or silicon with under four anions."], "percent_of_stacks_with_a_gap": 100.0, "channel_gap_ev": 1.763, "values": {"electron_barrier_ev": 2.225, "hole_barrier_ev": 3.255, "insulator_gap_ev": 7.243, "density_g_cm3": 4.442, "optical_permittivity": 2.885}, "standard_errors_of_sampling": {"electron_barrier_ev": 0.087, "hole_barrier_ev": 0.115, "insulator_gap_ev": 0.095, "density_g_cm3": 0.089, "optical_permittivity": 0.04}, "standard_deviation_between_stacks_ev": 0.272, "with_the_glass_edges_from": {"r2scan": {"electron_barrier_ev": 1.431, "hole_barrier_ev": 1.733}, "hse06": {"electron_barrier_ev": 1.69, "hole_barrier_ev": 2.488}, "dielectric_dependent_pbe0_at_rest": {"electron_barrier_ev": 2.355, "hole_barrier_ev": 3.457}}, "partly_crystallised_but_counted_with_the_rest": {"stacks": "0 of 16", "cells_of_the_glass": "0 of 6"}, "estimate_for_four_sheets": {"how": "No such stack was calculated. Four free sheets' edges are placed by the potentials at their outermost sheet's atoms, in the monolayer's line-up. They are from a 6×6 k-mesh, which can widen the gap by about 0.1 eV.", "electron_barrier_ev": 2.341, "hole_barrier_ev": 3.312, "channel_gap_ev": 1.59}, "definitions": "The barrier for holes is the channel's valence edge less the insulator's, and that for electrons is the insulator's conduction edge less the channel's. By our own rule, the glass's valence edge passes over one filled level for every 20 anions, which in oxides usually puts it 0.2 to 0.7 eV under the highest, and with nitrogen can put it further. Its conduction edge passes over up to as many empty levels that are spread over fewer than ten atoms.", "run_times": ["r²SCAN and HSE06 on the channel in our DFT code, 2 runs (3 to 12 atoms): 24 to 45 s each on 16 vCPUs (AMD EPYC, Intel Xeon).", "melt, quench and vibrations of the glass with PET-MAD, 6 runs (115 atoms): 2,542 to 2,805 s each on 4 vCPUs (AMD EPYC).", "r²SCAN relaxation of the glass in our DFT code, 6 runs (115 atoms): 253 to 701 s each on 16 vCPUs (AMD EPYC, Intel Xeon).", "levels of the glass in our DFT code, once with HSE06 and twice with dielectric-dependent PBE0, 6 runs (115 atoms): 222 to 507 s each on 16 vCPUs (AMD EPYC, Intel Xeon).", "melt and quench of the film with PET-MAD, 16 runs (147 atoms): 1,626 to 2,981 s each on 4 vCPUs (AMD EPYC).", "relaxation of the sheet on the film with PET-MAD and D3, 16 runs (183 atoms): 457 to 768 s each on 4 vCPUs (AMD EPYC).", "r²SCAN+rVV10 relaxation of the stack in our DFT code, 16 runs (183 atoms): 88 to 187 s each on 16 vCPUs (AMD EPYC, Intel Xeon)."]}